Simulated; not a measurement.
{"formula": "BaCaMg2Pd", "space_group": "P4/mmm", "property": "magnetic ground state among collinear orders", "method": {"name": "r²SCAN", "program": "dft", "known_error": "On metals with no moment on V to Ni or in an f shell in our tests, it told rightly whether a magnet has a net moment or is an antiferromagnet in 4 of 7, gave moments to 7 of 18 that have no magnetic order, and made weak magnets' moments several times too large. Its competing phases and elements may have used any of our builds. Put on one zero, their energies agreed within 0.13 meV per atom in nine of ten, but about one magnetic run in fifty ended in another state."}, "notes": ["The moments are spins alone, and a site's is that within a sphere whose radius is about 0.4 of its atom's shortest bond.", "The polarisation is averaged over about 0.1 eV.", "r²SCAN can give a metal moments that are too large, or that the real one lacks, and can choose the wrong order."], "caution": "Some of these results are doubtful; see the notes after them.", "values": {"magnetic_order": "ferromagnetic", "kind_of_order_is_decided_in_this_method": true, "net_moment_μB_per_formula_unit": 0.81, "magnetisation_T": 0.061, "site_moments_μB": {"Ba": 0.19, "Pd": 0.07}, "spin_polarisation_at_fermi_level_percent": 6, "list_of_orders": [{"order": "parallel spins", "energy_meV_per_magnetic_atom": -28}, {"order": "no moments", "energy_meV_per_magnetic_atom": 0}]}, "structure": {"cell": {"a": 5.331, "c": 5.414}, "sites": [["Ba", "1a", 0, 0, 0], ["Ca", "1c", 0.5, 0.5, 0], ["Mg", "2e", 0, 0.5, 0.5], ["Pd", "1d", 0.5, 0.5, 0.5]], "relaxed_in": "r²SCAN", "starting_structure": "a calculated one from the Alexandria database"}, "ground_state": {"method": "r²SCAN", "program": "dft", "energy_above_hull_meV_per_atom": 79}, "notes_on_the_results": {"notes": ["By their coarse meshes of k-points, the list's energies can be several meV off.", "This is the lowest state found from seven collinear starts. The list's distances and energies, per Ba, are from rougher runs with fewer k-points, on the structure relaxed from parallel spins. With the two compared states relaxed and with the full k-points, the best other state lies 26 meV per Ba higher. Most of the moment lies outside the spheres of the atoms that count as magnetic, so these energies aren't couplings between those atoms' spins."]}}